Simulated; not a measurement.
{"formula": "Sr3Pd3Cu", "space_group": "C2/m", "property": "plasma frequency and Fermi velocity", "method": {"name": "r²SCAN", "program": "The DFT code and BoltzTraP2 26.3.1", "known_error": "In our tests on 28 metals, its plasma frequencies missed the measured ones by 13% in the median and were mostly too high, most of all in the magnets Fe and FeSn, at 1.7 and 2.6 times the measured."}, "notes": ["BoltzTraP2 interpolated the bands from 1256 irreducible k-points. The sums over the Fermi surface are at 300 K, without spin–orbit coupling. The plasma frequency is Drude's, unscreened. All electrons are taken to have one mean free path λ, which isn't calculated. Correlations that make electrons heavier are left out."], "values": {"plasma_frequency_eV": 2.86, "rms_fermi_velocity_1e5_m_per_s": 5.16, "resistivity_times_mean_free_path_1e-16_ohm_m2": 33.4, "lowest_plasma_frequency_eV": 2.27, "highest_plasma_frequency_eV": 3.49, "resistivity_times_mean_free_path_along_best_axis_1e-16_ohm_m2": 26.1, "resistivity_times_mean_free_path_along_worst_axis_1e-16_ohm_m2": 42.8}, "structure": {"cell": {"a": 11.118, "b": 4.366, "c": 15.242, "beta": 110.7}, "sites": [["Sr", "4i", 0.0362, 0, 0.3892], ["Sr", "4i", 0.1018, 0, 0.922], ["Sr", "4i", 0.2497, 0, 0.2363], ["Pd", "4i", 0.3618, 0, 0.4581], ["Pd", "4i", 0.3912, 0, 0.9201], ["Pd", "4i", 0.4505, 0, 0.759], ["Cu", "4i", 0.2583, 0, 0.5978]], "relaxed_in": "r²SCAN", "starting_structure": "a calculated one from the Alexandria database"}, "ground_state": {"method": "r²SCAN", "program": "dft", "energy_above_hull_meV_per_atom": 34, "magnetic_order": "none"}, "notes_on_the_results": {"notes": ["The plasma frequency is 3.49 eV at 12° from the normal to the ab plane, 2.68 at 12° from a and 2.27 along b, with a root mean square of 2.86. On their own k-mesh, these sums have 0.29 states per eV and atom at the Fermi level.", "The resistivity times λ is 26.1 × 10⁻¹⁶ Ω m² at 2° from [101], 35.7 at 17° from [10−1] and 42.8 along b, with a harmonic mean of 33.4."]}, "run_times": {"this_property": ["r²SCAN single point with band energies, 8 runs (14 atoms, 144 k-points): from 15 s (bands at 64 k-points) to 90 s (bands at 320 k-points) on 16 vCPUs, summing to 6.5 min.", "BoltzTraP2, band interpolation and Boltzmann transport, 4 runs (14 atoms, 6 bands): from 3 s (64 irreducible k-points) to 8 s (1,256 irreducible k-points) on 4 vCPUs (Intel Xeon), summing to 18 s.", "Together these used 1.7 vCPU-hours."]}}